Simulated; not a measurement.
{"formula": "YNi3Al9", "space_group": "R32", "property": "phonon-limited electrical resistivity", "method": {"name": "Harmonic phonons and their coupling to the electrons by linear response in r²SCAN, without spin–orbit coupling, and then the Boltzmann equation, whose result our own script scales to the converged plasma energy", "program": "dft", "known_error": "In our tests it gave 0.35 to 1.6 times the measured resistivities of 37 compounds, and typically 0.85 times."}, "notes": ["The mesh of phonons stands for a supercell 12 Å wide. The electrons' smearing of 0.4 eV, with which the phonons were calculated, can hide a weak charge-density wave. For the sums over the Fermi surface, the phonons and their coupling were interpolated onto a much denser mesh.", "The resistivity that is given without an axis is the inverse of the conductivity's mean over directions, the mean free path is a mean too, and the plasma energy a root mean square.", "The wire is a square one along the best of three directions at right angles, whose walls scatter every electron diffusely. Wires in other directions may differ: in our two tests on cubic metals, they gave up to 7% more in NiAl, and about twice as much in ReO₃.", "In our tests on 20 superconductors, λ in r²SCAN was typically 1.5 times the value inferred from experiment."], "caution": "Some of these results are doubtful; see the notes after them.", "values": {"resistivity_300K_microohm_cm": 12, "resistivity_by_axis_300K_microohm_cm": {"a": 12, "c": 14}, "resistivity_rise_300K_percent_per_K": 0.41, "resistivity_77K_microohm_cm": 1.1, "resistivity_of_8nm_wire_along_best_of_three_axes_300K_microohm_cm": 43, "current_weighted_mean_free_path_300K_nm": 24, "drude_lifetime_300K_fs": 34, "electronic_thermal_conductivity_by_wiedemann_franz_300K_W_per_m_K": 59, "plasma_energy_eV": 3.4, "plasma_energy_by_axis_eV": {"a": 3.5, "c": 3.2}, "root_mean_square_fermi_speed_1e6_m_per_s": 0.65, "states_of_both_spins_at_fermi_level_per_eV_per_atom": 0.16, "electron_phonon_coupling_lambda": 0.13, "transport_electron_phonon_coupling": 0.13, "phonon_energy_below_which_half_of_the_transport_coupling_lies_meV": 27, "phonon_energy_below_which_half_of_the_resistivity_at_77K_lies_meV": 20}, "structure": {"cell": {"a": 7.246, "c": 27.264}, "sites": [["Y", "6c", 0, 0, 0.1669], ["Ni", "18f", 0, 0.3397, 0.582], ["Al", "6c", 0, 0, 0.0519], ["Al", "6c", 0, 0, 0.2818], ["Al", "6c", 0, 0, 0.3869], ["Al", "9d", 0.3341, 0, 0], ["Al", "9e", 0.208, 0, 0.5], ["Al", "18f", 0, 0.6708, 0.432]], "relaxed_in": "r²SCAN", "starting_structure": "a calculated one from the Open Quantum Materials Database"}, "ground_state": {"method": "r²SCAN", "program": "dft", "energy_above_hull_meV_per_atom": 0, "magnetic_order": "none"}, "notes_on_the_results": {"notes": ["The density of states is averaged over much less than 0.1 eV, and a mean over that range differs from it.", "In μΩ cm, the resistivity is 1207 times the transport coupling, λ_tr, over the square of the plasma energy in eV, times 0.89 for how fully 300 K excites the phonons, and times 0.99 for the rest: the current favours the states that scatter least, and the bands change within kT of the Fermi level. The rise with temperature and the value at 77 K are by Ziman's formula, which at 77 K lay 10 to 80% above the full Boltzmann equation in our tests.", "The mean free path isn't scaled to the converged plasma energy, and its convergence with the mesh for the Fermi surface wasn't checked. With an eighth of the points on the mesh for the Fermi surface, the resistivity comes out within 1%, and the wire's differs by under 1%. The full mesh's density of states is within 3% of the converged one. The phonons' own mesh wasn't refined. At q = (0, 0, 1.5) and q = (0.5, 0, 0.5) in the reciprocal axes of the cell that is given, where a distortion would double the primitive cell, the phonons are merely interpolated, so an instability there could be missed."]}, "run_times": {"this_property": ["r²SCAN single point (26 atoms, 25 k-points): 11 s on 4 vCPUs (AMD EPYC).", "r²SCAN single point (26 atoms, 245 k-points): 17 s on 16 vCPUs (AMD EPYC).", "r²SCAN relaxation (26 atoms, 108 k-points, 3 steps): 16 s on 16 vCPUs (AMD EPYC).", "r²SCAN DFPT electron–phonon coupling with its ground state, Boltzmann resistivity and Eliashberg equations (26 atoms, 108 k-points, 4-point q-mesh, 2,048-point fine k- and q-mesh): 2.6 h on 60 vCPUs (Intel Xeon).", "Together these used 155 vCPU-hours."]}}